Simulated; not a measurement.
{"formula": "YCo(CN)6", "space_group": "P6_3/mmc", "property": "lattice thermal conductivity", "of": {"temperature_K": 300}, "method": {"name": "the phonons' Boltzmann equation with three-phonon, four-phonon and isotope scattering, and wave-like tunnelling between branches, on forces from r²SCAN", "program": "The DFT code, phono3py 4.13 and FourPhonon 1.3, with our own scripts for the force constants", "known_error": "In our tests near 300 K, some in PBEsol, crystals that were too anharmonic for this method or had imaginary modes came out at 0.3 to 4 times the measured value."}, "notes": ["The crystal is taken as perfectly ordered, and any mixing of its elements on one kind of site, as in a solid solution, would usually lower the conductivity, and greatly if their masses differ widely.", "Wavevectors q are in the reciprocal axes of the conventional cell.", "The remaining notes are on the crystal's structure and ground state.", "The gap in r²SCAN is typically 20 to 30% too narrow, by our tests.", "r²SCAN puts the magnetic metals Cr, Fe and Co too low in energy beside many of their compounds, so this crystal's energy above the hull may be too high."], "caution": "Some of these results are doubtful; see the notes after them.", "values": {"conductivity_W_per_m_K": null}, "structure": {"cell": {"a": 7.413, "c": 13.001}, "sites": [["Y", "2c", "1/3", "2/3", 0.25], ["Co", "2a", 0, 0, 0], ["C", "12k", 0.1183, 0.2366, 0.0833], ["N", "12k", 0.191, 0.382, 0.136]], "relaxed_in": "r²SCAN", "starting_structure": "a calculated one from the Materials Cloud three-dimensional crystals database, as copied in the data set Massive Atomic Diversity"}, "ground_state": {"method": "r²SCAN", "program": "dft", "energy_above_hull_meV_per_atom": 235, "magnetic_order": "none"}, "notes_on_the_results": {"notes": ["The conductivity isn't settled, since the calculation gives its phonons a mean width of 13.5% of their frequencies, which is too wide for the method, whose limit is 8%. That width may be the method's error, since the crystal has stiff bonds, with phonons up to 2261 cm⁻¹, and where such bonds swing, as in a molecular ion, this method can overstate four-phonon scattering. Without four-phonon scattering, whose calculated rates are unsure once they are so high, the mean width would be 2.8%. The fitted force constants give no imaginary phonon.", "The solution itself came to 1.34 W/(m K), as a mean over directions. That and the figures below may be far off, and count as no values. In our tests, crystals that were too anharmonic mostly came out at 0.4 to 0.9 times their measured conductivities, but CuI at 4 times. The force constants were fitted to the forces in 46 randomly displaced supercells, with Born charges found by perturbation theory with r²SCAN.", "By direction, the solution came to 1.11 W/(m K) in the plane of a and b, and 1.81 along c.", "The heat capacity is 1.29 MJ/(m³ K). In displacements as large as classical thermal motion's, the cubic forces are 14% of the harmonic ones. The strongest bonds set that figure, which says little of a loosely held atom. Over all the modes, most of which carry little heat, the phonons' widths are on average 13.5% of their frequencies, and would be 2.8% without four-phonon scattering. Four-phonon collisions make 57% of the scattering of those that carry the heat.", "Half of the heat is carried by phonons below 48 cm⁻¹, and nine tenths below 121, in a spectrum that reaches 2261 and whose widest gap runs from 600 to 2208. Half is carried by free paths of over 8.7 nm, in modes that hold 1.1% of the heat capacity. Half is carried by phonons that are faster than 3.9 km/s, and half by those that live longer than 2.2 ps. These medians follow whichever modes still carry the heat, so more scattering can raise them.", "By frequency, 37% of the heat is carried below 40 cm⁻¹, and from there, in steps of 20 cm⁻¹, the shares are 28, 13, 8, 3, 3, 1 and 2%, with 4% above 180. By branch, counted from the lowest at each wavevector, the first 6 carry 30, 16, 9, 13, 4 and 5%, and the other 78 together 22%.", "These are the 8 modes with the largest shares of the heat on this mesh of 245 wavevectors, each with its number of equivalent wavevectors, its frequency, speed and lifetime, and their joint share: branch 1 at q = (1/7, 0, 1/5), ×12, 22 cm⁻¹, 3.9 km/s, 10 ps, 9.3%; branch 1 at q = (1/7, 0, 2/5), ×12, 33 cm⁻¹, 4.6 km/s, 6.5 ps, 6.3%; branch 2 at q = (1/7, 0, 1/5), ×12, 30 cm⁻¹, 4.3 km/s, 4.7 ps, 5.2%; branch 4 at q = (1/7, 0, 0), ×6, 45 cm⁻¹, 5.8 km/s, 3.3 ps, 4.1%; branch 4 at q = (0, 0, 1/5), ×2, 36 cm⁻¹, 6.9 km/s, 9.3 ps, 3.6%; branch 2 at q = (2/7, 1/7, 2/5), ×24, 57 cm⁻¹, 4.3 km/s, 2.2 ps, 3.3%; branch 3 at q = (1/7, 0, 0), ×6, 36 cm⁻¹, 4.5 km/s, 4.3 ps, 3.3%; branch 5 at q = (1/7, 0, 2/5), ×12, 57 cm⁻¹, 5.2 km/s, 2.1 ps, 2.3%. The modes nearest Γ also stand for the longer waves that the mesh misses, so their shares, and those of the lowest frequencies, depend on the mesh. The four-phonon rates are sampled at random, so the lifetime and share of a mode that is scattered mostly that way can be far off.", "It would be 113% higher without four-phonon scattering, the same with one isotope of each element, and 1% lower by relaxation times, which treat every collision as resisting the flow. Tunnelling between modes gives 34% of it, or 0.45 W/(m K), which is left out of the shares of the heat above. Our own correction for the longest sound waves, which phono3py's mesh samples poorly, gives 9% of the conductivity. In grains of 100 nm, whose walls scatter every phonon, it is 1.22 W/(m K), or 91% as much. Of the heat in those grains, tunnelling aside, half is carried below 53 cm⁻¹ and nine tenths below 128, and the lowest three branches carry 53%. With the bulk crystal's tunnelling, the conductivity within such a grain is 1.02 W/(m K) along a, 1.02 along b and 1.63 along c. Tunnelling isn't calculated again for the mean values without four-phonon scattering, with one isotope of each element and in grains, but is held at 0.45 W/(m K).", "By the fitted force constants, the lowest optical mode at Γ is 27 cm⁻¹, moving the atoms mostly perpendicular to c, with 73% of its kinetic energy on N and 27% on C; and the lowest mode of the waves that double the cell, at M, is 38 cm⁻¹, moving the atoms mostly perpendicular to c, with 29% of its kinetic energy on N, 27% on Y, 23% on C and 20% on Co. Under 40 cm⁻¹ the fit can be off by tens of cm⁻¹, and can hide a weak instability.", "At 300 K its phonons are strongly damped. Heat then also shifts their frequencies, which is left out, and can change the value by a third or more. The widths and the four-phonon share may be too high, and the conductivity too low, since the crystal has stiff bonds, with phonons up to 2261 cm⁻¹, and where such bonds swing, as in a molecular ion, this method can overstate four-phonon scattering.", "A separate calculation of its harmonic spectrum, by frozen waves, found no imaginary mode at its own wavevectors."]}, "run_times": {"this_property": ["Drawing of randomly displaced supercells: 2 s on 4 vCPUs (Intel Xeon).", "r²SCAN single point, 48 runs: from 9 s (112 atoms, 1 k-point) to 39 s (140 atoms, 4 k-points) on 16 vCPUs (AMD EPYC), summing to 14 min.", "r²SCAN single point, 2 runs (84 atoms, 1 k-point): 20 s each on 4 vCPUs (AMD EPYC).", "r²SCAN DFPT permittivity and Born charges with their ground state (28 atoms, 18 k-points, further k-points of its own for the field's response): 19 s on 16 vCPUs (AMD EPYC).", "phono3py and FourPhonon, phonon Boltzmann transport with three-phonon scattering and randomly sampled four-phonon processes, after a fit of force constants to given forces (28 atoms, 245 three-phonon q-points): 5.0 min on 16 vCPUs (Intel Xeon).", "Together these used 5.2 vCPU-hours."]}}